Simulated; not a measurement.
{"formula": "Ti2Ni2GaSb", "space_group": "I-42d", "property": "elastic stiffness", "method": {"name": "r²SCAN, from the stresses under strains of about 1% with the atoms relaxed, at 0 K", "program": "dft", "known_error": "In our tests of r²SCAN on semiconductors and insulators without moments, the bulk modulus was typically 6% from the measured one (167 crystals), and the shear modulus 4%, mostly too high (57)."}, "notes": ["The constants are the independent ones, in Voigt's notation, with x along a and y in the plane of a and b.", "The first three moduli are a polycrystal's, as Hill's means of Reuss's and Voigt's bounds, and they give the sound speeds and the Debye temperature. The hydrostatic bulk modulus is a single crystal's, in the limit of zero pressure. The minimum conductivity is Cahill's estimate of what vibrations alone would carry in the same solid fully disordered, at high temperature, and isn't the crystal's.", "An elastically stable crystal can still have unstable vibrations.", "The values leave out spin–orbit coupling.", "The remaining notes are on the crystal's structure and ground state.", "In an intermetallic compound, boride, carbide or silicide of a transition metal, the gap in r²SCAN can be too wide as well as too narrow."], "values": {"bulk_modulus_GPa": 143, "shear_modulus_GPa": 82.2, "young_modulus_GPa": 207, "poisson_ratio": 0.26, "elastically_stable": true, "elastic_constants_GPa": {"C11": 250, "C12": 90.7, "C13": 89.2, "C33": 246, "C44": 83.8, "C66": 84.5}, "density_g_per_cm3": 6.97, "hydrostatic_bulk_modulus_GPa": 143, "bulk_modulus_bounds_GPa": [143, 143], "shear_modulus_bounds_GPa": [82.1, 82.2], "universal_anisotropy_index": 0.0, "bulk_over_shear_modulus": 1.74, "young_moduli_along_x_y_z_GPa": [202, 202, 199], "linear_compressibilities_along_x_y_z_per_TPa": [2.31, 2.31, 2.39], "longitudinal_sound_speed_km_per_s": 6.02, "transverse_sound_speed_km_per_s": 3.43, "mean_sound_speed_km_per_s": 3.82, "debye_temperature_K": 450, "minimum_lattice_thermal_conductivity_W_per_m_K": 1.1}, "structure": {"cell": {"a": 5.783, "c": 11.537}, "sites": [["Ti", "8c", 0, 0, 0.2422], ["Ni", "8d", 0.2453, 0.25, 0.125], ["Ga", "4a", 0, 0, 0], ["Sb", "4b", 0, 0, 0.5]], "relaxed_in": "r²SCAN", "starting_structure": "a calculated one from the Open Quantum Materials Database"}, "ground_state": {"method": "r²SCAN", "program": "dft", "energy_above_hull_meV_per_atom": 0, "magnetic_order": "none"}, "run_times": {"this_property": ["r²SCAN relaxation in a fixed cell for the elastic constants, 4 runs (12 atoms, 245 k-points, 3 steps): 19 to 37 s each on 16 vCPUs (AMD EPYC), summing to 1.9 min."]}}